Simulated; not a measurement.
{"fragment": "Si2Cl6", "formula": "Si2Cl6", "covered_by": "F*, 8 in the cell, or 5.1 a nm²", "face": "PtSi(011)", "about": "Part of a network of reactions for the thermal atomic layer deposition of PtSi on itself. The slab was cut from the crystal at rev-vdW-DF2's lattice (a = 5.657, b = 3.626, c = 5.967 Å), and is 8.2 Å thick, with its lowest 50% of atoms held and Si outermost. In rev-vdW-DF2 it had the lowest surface energy of 37 endings of 9 low-index faces that aren't polar, each in its smallest cell, at chemical potentials midway between those of the film's equilibria with its two neighbouring solids. In rev-vdW-DF2's tests of this slab with Cl, CO and an adatom, a finer k-mesh than the energies' moved an energy of adsorption by up to 0.02 eV (1.4%), and more held layers by 0.11 eV (9.7%), where the percentages are of those energies' mean size.", "method": "Plane-wave PAW DFT in our DFT code. rev-vdW-DF2 made the structures and vibrations, from starts that learned potentials proposed, and r²SCAN+rVV10, optB88-vdW and RPBE are single points on those structures. optB88-vdW is close kin to rev-vdW-DF2, so their agreement shows little. RPBE has no dispersion, so it binds large fragments too weakly, to the slab and to each other. A star marks what is adsorbed. Energies are electronic, with no zero-point energy unless they say so. PET-MAD ran with D3 dispersion. The slab is Pt48Si48, with its lowest 48 atoms held, in a cell of 1.58 nm² by 27.5 Å, with a dipole correction. Its k-mesh is 2×2 shifted for structures and 2×2 shifted for energies, which are extrapolated from a Gaussian smearing of 0.2 eV. Each energy had a search for lower electronic states. rev-vdW-DF2's also tested for a magnet, and the other methods have spin only where it found one. In a bond or a structure the slab's atoms are marked (s) and the layer's (l), and z is from the slab's highest atom under the layer alone. Atoms count as bonded within 1.22 times the sum of their covalent radii plus 0.1 Å, and hollows of different stacking aren't told apart. Wavenumbers are with the slab held still, so by the reduced mass the stretch of a bond to one of its atoms is too low, by up to about half where that atom is much the lighter. The layer is held still too, so the stretch of a heavy atom's bond to one of its light atoms can be several times too low. The layer's copies are spectators, and whatever the equation names is added to them. Every structure has that same count, which stay whole on the slab but are arranged anew, and its energy is taken against the layer alone, as its own search arranged it, which needn't be the lowest way. What is added can squeeze the spectators into the rest of a small cell, which can cost more than on a wide face at this coverage. Only a metal atom that is added, bare or in a complex, may bond to spectators, and not if one of its ligands is their like. Any other bond to one counts as another species, and so as another step. Whether such a layer would form, or last at a process's temperature, isn't tested here.", "the_layer_alone_in_rev-vdW-DF2": {"copies_by_their_bonds": {"F to 1 Si": 8}}, "known_errors": ["Against 9 binding energies of H, O and small molecules on Ru, Rh and Ir, derived from measurements, the mean absolute error was 0.33 eV (29% of the mean size) in rev-vdW-DF2, 0.49 (43%) in r²SCAN+rVV10, 0.33 (29%) in optB88-vdW and 0.29 (25%) in RPBE. In rev-vdW-DF2, all of them were too strong. RPBE's error is mostly that of NH₃ and two alkanes, which it binds too weakly or not at all. In rev-vdW-DF2, 7 differences between them of over 0.2 eV (0.61 on average) were 25% off, and 100% had the right sign. So rev-vdW-DF2 missed our pass mark (0.2 eV and 25%, with differences under 50% off and 85% right in sign). Trends between faces are barely tested. No measured case had a halogen, a precursor or a large ligand, or was on Mo or a compound.", "That check is of clean faces. Among spectators only two values were checked, water's binding among O on Ru and CO's barrier to burning among O on Rh (with 0.44 of a layer, against the measured 0.5), and the mean absolute error was 0.18 eV (20% of the mean size) in rev-vdW-DF2, 0.33 (37%) in r²SCAN+rVV10, 0.18 (21%) in optB88-vdW and 0.27 (30%) in RPBE. These are too few for a pass.", "A lower arrangement may exist. A fragment that is no step's reactant has seldom had such a start.", "Of 161 random states and tops on covered faces, a search twice as long from another seed found one lower by over 0.1 eV for 29 (18%), by 1.12 eV at most, and only a higher one for 25. It found one for 1 of the 2 that had none.", "In 14 random cases with no spin in the narrower cells, VASP's r²SCAN+rVV10 gave the saddles' heights over their two ends within 0.008 eV of this program's on average (1.0% of their mean size), and 0.04 eV at worst."], "search": "The learned potential PET-MAD relaxed 56 starts, and then 48 changes to the lowest. The starts brought the free molecule down onto the layer or into a hole in it, or took its poses from the clean face, so a lower form may lie behind a barrier. Some were set aside, as one of the slab's atoms left its site (30 starts); a spectator rose out of contact with the slab (1 start). Another learned potential relaxed the lowest again. DFT relaxed 5 of the proposed structures.", "reaction": "Si2Cl6(g) → Si2Cl6*", "its_energy_eV": {"covered": {"rev-vdW-DF2": -0.42, "r²SCAN+rVV10": -0.53, "optB88-vdW": -0.6, "RPBE": 0.33, "range": "0.93 eV, 198% of their mean size (0.18 eV without RPBE)", "signs": "differ, but only by RPBE's"}, "clean": {"rev-vdW-DF2": -0.51, "r²SCAN+rVV10": -0.57, "optB88-vdW": -0.67, "RPBE": 0.34}}, "rise_from_the_clean_face_eV": {"rev-vdW-DF2": 0.09, "r²SCAN+rVV10": 0.04, "optB88-vdW": 0.07, "RPBE": -0.01, "range": "0.10 eV, of values near zero (0.05 eV without RPBE)", "signs": "too near zero to tell"}, "in_rev-vdW-DF2": {"bonded": "it lies clear of the slab", "bonded_on_the_clean_face": "no bond to the slab", "bonds_to_the_slab_Å": "none, and the nearest contact is 3.78 Å", "own_bonds_Å": {"Cl1–Si2": 2.05, "Si2–Cl3": 2.04, "Si2–Cl4": 2.05, "Si2–Si5": 2.34, "Si5–Cl6": 2.06, "Si5–Cl7": 2.06, "Si5–Cl8": 2.04}, "bader_charge_e": 0.03, "bader_charges_e": {"Cl1": -0.72, "Si2": 2.18, "Cl3": -0.71, "Cl4": -0.72, "Si5": 2.12, "Cl6": -0.71, "Cl7": -0.71, "Cl8": -0.71}, "work_function_eV": {"the_layer_alone": 6.17, "with_it": 6.02}, "wavenumbers_cm-1": "7 13 20 27 29 36 44 64 72 116 120 126 163 166 196 199 228 331 433 553 567 576 582 593", "to_the_nearest_spectators_Å": ["Cl6–F(l) 3.17", "Cl7–F(l) 3.33", "Cl7–F(l) 3.34"], "structure_Å": "Cl1 0.00 0.00 6.52; Si2 0.30 1.70 5.42; Cl3 -1.39 2.14 4.36; Cl4 0.78 3.26 6.66; Si5 2.09 1.33 3.96; Cl6 1.63 -0.26 2.73; Cl7 2.40 3.03 2.83; Cl8 3.78 0.90 5.02; F(l) -1.29 0.17 1.58; F(l) 2.46 6.11 1.58; F(l) -0.57 3.86 1.56"}, "run_times": ["a search for a fragment's layers with the learned potential PET-MAD (120 atoms): 4,439 s on 16 vCPUs (AMD EPYC).", "anneals by molecular dynamics, and relaxations with a learned potential, and not DFT (104 atoms): 102 s on one shared H100.", "relaxations with a learned potential, and not DFT, 2 runs (104 to 112 atoms): 1 s each on one shared H100.", "rev-vdW-DF2 relaxation of a slab in our DFT code, 7 runs (104 to 112 atoms): 104 to 505 s each on 16 vCPUs (AMD EPYC, Intel Xeon).", "rev-vdW-DF2 single point on a slab in our DFT code, with a search for lower electronic states, 4 runs (104 to 112 atoms): 37 to 475 s each on 16 vCPUs (AMD EPYC, Intel Xeon).", "a search for a fragment's poses with the learned potential PET-MAD (104 atoms): 710 s on 16 vCPUs (AMD EPYC).", "a search for a fragment's poses among spectators with the learned potential PET-MAD (112 atoms): 376 s on 16 vCPUs (AMD EPYC).", "r²SCAN+rVV10 single point on a slab in our DFT code, with a search for lower electronic states, 2 runs (104 to 112 atoms): 185 to 325 s each on 16 vCPUs (AMD EPYC, Intel Xeon).", "optB88-vdW single point on a slab in our DFT code, with a search for lower electronic states, 2 runs (104 to 112 atoms): 48 to 50 s each on 16 vCPUs (AMD EPYC, Intel Xeon).", "RPBE single point on a slab in our DFT code, with a search for lower electronic states, 2 runs (104 to 112 atoms): 48 to 89 s each on 16 vCPUs (Intel Xeon).", "rev-vdW-DF2 force constants of an adsorbate by finite differences in our DFT code, 2 runs (112 atoms): 563 to 985 s each on 16 vCPUs (AMD EPYC, Intel Xeon)."]}